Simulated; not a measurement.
{"formula": "MgCoO2", "space_group": "P2_1/m", "property": "band gap and magnetic moments under pressure", "method": {"name": "r²SCAN+U (U = 2.3 eV on Co), from cells of slightly less and more volume with the shape and atoms relaxed, at 0 K", "program": "dft", "known_error": "In our tests of r²SCAN on nine mostly stiff crystals without moments, the gap's dE/d ln V was on average 1.0 eV from the measured one and its dE/dP 7 meV per GPa, though a soft crystal's error per GPa can be many times that, and those tests say nothing of a magnet's slopes."}, "notes": ["The remaining notes are on the crystal's structure and ground state.", "In our tests on oxides, the gap in r²SCAN with a U missed measured ones by 0.5 eV on average, and was about as often too wide as too narrow.", "r²SCAN+U can choose the wrong magnetic order, or give one to a crystal that really has none."], "values": {"gap_slope_with_pressure_meV_per_GPa": -11.6, "gap_slope_with_log_volume_eV": 2.08, "least_direct_gap_slope_with_log_volume_eV": 1.84, "log_moment_slope_with_log_volume": 0.04, "hydrostatic_bulk_modulus_GPa": 179}, "structure": {"cell": {"a": 7.312, "b": 2.997, "c": 7.345, "beta": 109.43}, "sites": [["Mg", "2e", 0.0616, 0.25, 0.1891], ["Mg", "2e", 0.8117, 0.25, 0.4344], ["Co", "2e", 0.3124, 0.25, 0.94], ["Co", "2e", 0.5637, 0.25, 0.6857], ["O", "2e", 0.0603, 0.25, 0.685], ["O", "2e", 0.3072, 0.25, 0.439], ["O", "2e", 0.5646, 0.25, 0.1895], ["O", "2e", 0.8178, 0.25, 0.936]], "relaxed_in": "r²SCAN+U (U = 2.3 eV on Co)", "starting_structure": "a calculated one from the Materials Project"}, "ground_state": {"method": "r²SCAN+U", "program": "dft", "energy_above_hull_meV_per_atom": 4, "band_gap_eV": 2.97, "magnetic_order": "antiferromagnetic"}, "notes_on_the_results": {"notes": ["With 2% less and more volume (steps of 0.02 in ln V), and the shape and atoms relaxed, in the same magnetic order, the pressure changes by +3.73 and −3.43 GPa, which is a bulk modulus of 179 GPa. Each 1% of volume changes a by 0.32%, b by 0.35% and c by 0.33%, and the angles too.", "The r²SCAN+U gap changes by −43 meV when squeezed and by +40 meV when stretched, so dE/d ln V is 2.08 eV and dE/dP is −11.6 meV per GPa.", "The least direct gap changes by −38 meV when squeezed and by +36 meV when stretched, so its dE/d ln V is 1.84 eV and its dE/dP is −10.3 meV per GPa.", "The integral of the spin density's size, which is 0.73 μB per atom, changes by −0.09% when squeezed and by +0.08% when stretched, so d ln m/d ln V is 0.04."]}, "run_times": {"this_property": ["r²SCAN+U relaxation in a fixed cell, 7 runs (32 atoms, 140 k-points, spin-polarised): from 33 s (1 step) to 78 s (4 steps) on 16 vCPUs (AMD EPYC), summing to 6.1 min.", "r²SCAN+U single point with band energies, 3 runs (32 atoms, 140 k-points, spin-polarised): from 32 s to 41 s (both of those: bands at 43 k-points) on 16 vCPUs (AMD EPYC), summing to 1.8 min.", "Together these used 2.1 vCPU-hours."]}}